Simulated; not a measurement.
{"formula": "SrSiO3", "space_group": "Pm-3m", "property": "electric field gradients and quadrupole couplings", "method": {"name": "r²SCAN", "program": "dft", "known_error": "In our tests on 74 crystals, 83 quadrupole couplings of various elements lay typically 10% from the measured ones, and within 25% four times in five, though small ones can be far off."}, "notes": ["The gradients are for atoms at rest. Vzz is the tensor's principal value of largest size. A coupling is the size of eQVzz/h, for the isotope's tabulated quadrupole moment Q (Stone, IAEA, INDC(NDS)-0833, 2021).", "The remaining notes are on the crystal's structure and ground state.", "The gap in r²SCAN is typically 20 to 30% too narrow, by our tests."], "caution": "The crystal's structure or ground state is in some doubt; see the notes after the results.", "structure": {"cell": {"a": 3.658}, "sites": [["Sr", "1a", 0, 0, 0], ["Si", "1b", 0.5, 0.5, 0.5], ["O", "3c", 0, 0.5, 0.5]], "relaxed_in": "r²SCAN", "starting_structure": "a calculated one from the Materials Project"}, "values": {"sites": {"Sr": {"Vzz_1e21_V_per_m2": 0.0}, "Si": {"Vzz_1e21_V_per_m2": 0.0}, "O": {"Vzz_1e21_V_per_m2": 11.8, "asymmetry": 0.0, "Vzz_axis": "along ⟨100⟩ (towards a neighbouring Si)", "isotope": "17O", "quadrupole_coupling_size_MHz": 7.31, "highest_NQR_line_MHz": 2.19}}}, "ground_state": {"method": "r²SCAN", "program": "dft", "energy_above_hull_meV_per_atom": 278, "magnetic_order": "none"}, "notes_on_the_results": {"notes": ["Among the atoms of O, Vzz lies along 3 different directions.", "By Löwdin's projections, O's p orbital along the axis of Vzz holds 1.53 electrons, and the two across it 1.78 each on average. These counts move charge from anions to cations, so they compare only between sites with like neighbours, and to about 0.03 electron. In our tests such counts followed large changes of a gradient, but not always those of about 10%.", "The remaining notes are on the crystal's structure and ground state.", "The crystal lies 278 meV per atom above another structure of this formula, a measured one (COD 2006166) in space group C2/c."]}, "run_times": {"this_property": ["r²SCAN single point with electric field gradients (5 atoms, 686 k-points): 2 s on 4 vCPUs (AMD EPYC).", "r²SCAN single point (5 atoms, 686 k-points): 3 s on 4 vCPUs (AMD EPYC).", "Together these used 20 vCPU-seconds."]}}